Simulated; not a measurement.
{"formula": "Sc6Ge2SbSe3", "space_group": "C2/m", "property": "Bader charges", "method": {"name": "r²SCAN, with Bader's analysis of the density", "program": "our DFT code", "known_error": "In our tests on over 100 crystals, our DFT code's and VASP's mean charges of an element differed by 0.01 e in the median, and by about 0.3 e at most, in perchlorates, where our DFT code's match a calculation with all the electrons."}, "notes": ["A Bader charge is not an oxidation state: in a salt it's usually smaller, and in an alloy it also counts how the atoms share the space.", "Our own script averages the atoms' charges, and gives any maximum of the density on a bond between two like atoms of a non-metal or metalloid to those atoms.", "Electrons between the atoms, as in an electride, count as an atom's unless the density has a maximum there.", "The values leave out spin–orbit coupling."], "values": {"mean_charges_e": {"Sc": 1.62, "Ge": -1.91, "Sb": -1.59, "Se": -1.44}, "mean_basin_volumes_Å3": {"Sc": 11.6, "Ge": 31.2, "Sb": 35.2, "Se": 30.7}}, "structure": {"cell": {"a": 17.185, "b": 3.926, "c": 7.911, "beta": 103.54}, "sites": [["Sc", "4i", 0.1711, 0, 0.5761], ["Sc", "4i", 0.1712, 0, 0.1008], ["Sc", "4i", 0.4938, 0, 0.7381], ["Ge", "4i", 0.3328, 0, 0.6649], ["Sb", "2a", 0, 0, 0], ["Se", "2c", 0, 0, 0.5], ["Se", "4i", 0.3352, 0, 0.1664]], "relaxed_in": "r²SCAN", "starting_structure": "a calculated one from the Alexandria database"}, "ground_state": {"method": "r²SCAN", "program": "our DFT code", "energy_above_hull_meV_per_atom": 18, "magnetic_order": "none"}, "run_times": {"this_property": ["Our DFT code, r²SCAN single point with Bader charges (12 atoms, 405 k-points): 20 s on 16 vCPUs (AMD EPYC)."]}}